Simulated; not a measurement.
{"formula": "LiAgOsBr6", "space_group": "P-31c", "property": "altermagnetism and spin splitting", "method": {"name": "r²SCAN+rVV10", "program": "dft", "known_error": "Its classing of a given order agreed with a second analysis for all 137 antiferromagnets in our tests, so it is as sure as the calculated order and structure."}, "notes": ["The values leave out spin–orbit coupling.", "The remaining notes are on the crystal's structure and ground state.", "The ground state's two gaps alone don't show whether spin–orbit coupling has inverted the bands.", "Without a U, the gap in r²SCAN+rVV10 of a compound with moments on an open d shell can be several times too narrow.", "The magnetic orders were compared without spin–orbit coupling, which is strong on Os, and can change which is lowest.", "r²SCAN+rVV10 can choose the wrong magnetic order, or give one to a crystal that really has none."], "caution": "The crystal's structure or ground state is in some doubt; see the notes after the results.", "values": {"is_altermagnet": false, "largest_spin_moment_within_a_sphere_μB": 1.18}, "structure": {"cell": {"a": 6.593, "c": 12.081}, "sites": [["Li", "2c", "1/3", "2/3", 0.25], ["Ag", "2b", 0, 0, 0], ["Os", "2d", "2/3", "1/3", 0.25], ["Br", "12i", 0.0185, 0.3648, 0.6307]], "relaxed_in": "r²SCAN+rVV10", "starting_structure": "a calculated one from the Alexandria database"}, "ground_state": {"method": "r²SCAN+rVV10", "program": "dft", "energy_above_hull_meV_per_atom": 22, "magnetic_order": "antiferromagnetic"}, "notes_on_the_results": {"notes": ["In the calculated order, spins are parallel out to 6.59 Å, and opposed in all of the Os–Os pairs at 7.14 Å and in all at 9.72 Å. The real crystal's pattern can be another.", "It isn't an altermagnet, since an inversion takes one spin's atoms to the other's, which makes the two spins' bands the same at every k-point. None of the orders that were searched is one.", "The remaining notes are on the crystal's structure and ground state.", "A distortion to a lower symmetry shifts atoms by up to 0.02 Å, which is averaged out in the structure that is given."]}}